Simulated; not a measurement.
{"conductor": "CoSi2 (fluorite)", "grain_boundary": "asymmetric 61.9° boundary (1 -5 5)/(-7 -1 1) (Σ17)", "guest": "C", "series": ["One C atom in each repeat of the asymmetric 61.9° boundary (1 -5 5)/(-7 -1 1) (Σ17) of CoSi2 (fluorite)"], "method_of_the_energies": "Plane-wave PAW DFT in our DFT code, at 0 K, without vibrations or spin–orbit coupling. The periodic cell has 236 atoms, and two boundaries about 15 Å apart, which an inversion makes alike. r²SCAN relaxed its atoms (to 0.015 eV/Å, on a coarser mesh, and without the program's test for saddles) and its third vector. The energies are single points on a mesh of 20 k-points in the whole zone, in a single layer along the normal, with a Gaussian smearing of 0.15 eV extrapolated to none, and with the search for lower electronic states on. Those in PBEsol and RPBE are on r²SCAN's structures, scaled evenly to each method's own bulk volume. The plane waves fade out smoothly around 540 eV in r²SCAN, 510 eV in PBEsol and 510 eV in RPBE. The segregation energy is the cost of moving the guest to the boundary from the perfect crystal, so a negative one favours the boundary. In the perfect crystal the guest is taken as an added atom, and has the lowest of 8 forms that r²SCAN relaxed, in holes that a learned potential proposed, or from starts based on forms that our separate searches had found in other cells. That cell is fixed, and has 144 sites and 80 k-points. Any of the host's formula units that are gained or lost count at the bulk's energy. The clean boundary has the same cutoffs and k-points.", "method_of_the_resistance": "Landauer transmission at zero bias between two semi-infinite perfect crystals, from plane-wave PAW DFT in our DFT code, in r²SCAN, PBEsol and LAK (the meta-GGA of Lebeda, Aschebrock and Kümmel), all on one structure. The junction's potential comes from a slab of 358 atoms, with about 15 Å or more of each crystal, k-points that span 38 Å or more, a Gaussian smearing of 0.1 eV and no search for lower electronic states. Each crystal's potential comes from a bulk run of its own. The plane waves fade out smoothly around 540 eV in r²SCAN, 510 eV in PBEsol and 570 eV in LAK. The conductance per area, G, is averaged over the electrons' energies at 300 K, with the atoms at rest, and is summed over 58 inequivalent k-points in r²SCAN, on a fixed mesh of 14×8. With G₁ and G₂ the perfect crystals' ballistic conductances, the specific resistance is 1/G − (1/G₁ + 1/G₂)/2, a formula that takes the arriving electrons' directions to be randomised. 1 fΩ m² is 10⁻¹⁵ Ω m². The junction is one boundary of the periodic cell, cut midway to the next on each side, and not relaxed again. The program's second, refined self-consistent run was left out.", "structure_found_by": "The clean boundary is the lowest that r²SCAN relaxed after a search on learned potentials. The learned potential PET-MAD relaxed one C atom in each of 222 of the boundary's holes, which gave 107 unlike sites that lie within 4 Å of its plane and beside a disturbed atom. This series takes that potential's three lowest, and others spread evenly over its ranks. This one was number 76 from the lowest, and r²SCAN relaxed it, with no annealing. The guests repeat with the cell.", "tests": "For three lone O and C atoms at such boundaries in Ru and Cu, finer meshes at the boundary changed the segregation energy by at most 0.025 eV (2.5%). A finer sum over k-points, with 15 Å of each crystal in place of 11, changed the added resistance by at most 3% of itself. Thicker grains weren't tested with a guest. Without one, grains about 1.7 times as thick changed the resistance by 7% in MoSi2, by 4% in Cu and by under 2% in seven other conductors. On 15 ordered grain boundaries in 11 conductors, 25 Å of each crystal in the slab changed the resistance by at most 0.5%. As a second code, SIESTA with TBtrans repeated 21 of our smaller general boundaries and faults in PBEsol, on the same structures and by the same formula. Of those, 9 had guests, and all were drawn at random. Our DFT code's whole resistance differed from SIESTA's by a median 0.9%, and by at most 19%.", "lab_check": "We found no usable measurement of what a known amount of an impurity adds to a boundary's resistance. On elemental metals' clean boundaries this method missed its lab check, as in earlier studies, since real polycrystals resisted up to several times as much. These energies haven't been compared with measurements.", "geometry": {"chosen": "At random, from the boundaries with unlike planes on the two sides that fit a small periodic cell, are turned by over 15° and lie over 10° from a symmetric one, leaving out those near Σ3 to Σ11. It stands for a general boundary, but isn't a draw from a real film's.", "lower grain": {"plane": "(1 -5 5)", "along_x": "[0 -1 -1]"}, "upper grain": {"plane": "(-7 -1 1)", "along_x": "[0 -1 -1]"}, "disorientation_deg": 61.9, "that_smallest_equivalent_rotation's_axis_from_the_boundary's_normal_deg": 37, "sigma": 17, "largest_strain_of_either_grain_in_the_plane_percent": 0.0, "r²SCAN_lattice_constants_A": [5.316, 5.316, 5.316]}, "doubts": ["Some of these results are doubtful; see the notes after them."], "guests_per_nm2": 0.99, "segregation_energy_eV": {"r²SCAN": 1.31, "PBEsol": 1.25, "RPBE": 0.92}, "resistance": {"r²SCAN": {"specific_resistance_fOhm_m2": 3.07, "conductance_per_fOhm_m2": 0.2314, "perfect_crystal's_ballistic_conductance_per_fOhm_m2": {"lower grain": 0.8, "upper grain": 0.792}, "percent_of_channels_reflected": {"lower grain": 71.1, "upper grain": 70.8}, "percent_that_must_reflect_for_want_of_a_channel_at_the_same_wavevector_of_this_cell": {"lower grain": 6.0, "upper grain": 5.0}, "change_in_the_resistance_on_every_other_k_point_percent": 1.1}, "PBEsol": {"specific_resistance_fOhm_m2": 2.94, "conductance_per_fOhm_m2": 0.2392, "perfect_crystal's_ballistic_conductance_per_fOhm_m2": {"lower grain": 0.806, "upper grain": 0.801}, "percent_of_channels_reflected": {"lower grain": 70.3, "upper grain": 70.1}, "percent_that_must_reflect_for_want_of_a_channel_at_the_same_wavevector_of_this_cell": {"lower grain": 6.0, "upper grain": 5.0}, "change_in_the_resistance_on_every_other_k_point_percent": 0.6}, "LAK": {"specific_resistance_fOhm_m2": 3.2, "conductance_per_fOhm_m2": 0.2241, "perfect_crystal's_ballistic_conductance_per_fOhm_m2": {"lower grain": 0.796, "upper grain": 0.784}, "percent_of_channels_reflected": {"lower grain": 71.8, "upper grain": 71.4}, "percent_that_must_reflect_for_want_of_a_channel_at_the_same_wavevector_of_this_cell": {"lower grain": 6.0, "upper grain": 5.0}, "change_in_the_resistance_on_every_other_k_point_percent": 1.3}}, "its_range_across_methods_as_percent_of_their_mean": 8.5, "resistivity_that_one_such_boundary_across_a_line_every_10_nm_would_add_uOhm_cm": {"r²SCAN": 30.7, "PBEsol": 29.4, "LAK": 32.0}, "the_clean_boundary": {"r²SCAN_energy_J_m2": 1.13, "specific_resistance_fOhm_m2": {"r²SCAN": 2.97, "PBEsol": 2.86, "LAK": 3.09}}, "added_resistance": {"fOhm_m2": {"r²SCAN": 0.1, "PBEsol": 0.08, "LAK": 0.11}, "as_percent_of_the_clean": {"r²SCAN": 3.3, "PBEsol": 2.7, "LAK": 3.5}, "agreement": "Every method has the resistance rise.", "fOhm_m2_on_every_other_k_point": {"r²SCAN": 0.08, "PBEsol": 0.04, "LAK": 0.11}}, "the_boundary": {"about": "In r²SCAN, against the perfect crystal with as many atoms. An atom is disturbed if its dozen or so nearest neighbours lie, as a root mean square, over 0.23 Å from their places on either side, where one of the wrong element counts as missing. Those counts, the distances and the holes are of the host's atoms alone. A guest's neighbours reach to 1.25 times its shortest bond to another element, allowing for the atoms' sizes.", "guests": [{"height_over_the_boundary's_plane_A": -1.6, "neighbours_A": [["Si", 1.79], ["Si", 1.82], ["Si", 1.91], ["Co", 2.0], ["Co", 2.12]], "Voronoi_volume_A3": 9.4, "Bader_charge_e": -2.44}], "the_guest_in_the_bulk": {"sort": "an added atom, 0.3 Å from a site of Co, which leaves 1 Co over 1 Å from any site", "neighbours_A": [["Si", 2.09], ["Si", 2.11], ["Si", 2.11], ["Si", 2.11], ["Si", 2.24], ["Si", 2.59], ["Si", 2.59]], "Voronoi_volume_A3": 10.4, "Bader_charge_e": -2.29}, "farthest_that_a_host_atom_moved_A": 0.57, "with_the_guests": {"repeat's_area_A2": 100.9, "excess_volume_A3_per_A2": 0.25, "disturbed_atoms_per_nm2": 66.4, "thickness_of_their_layer_A": 9.2, "change_in_pairs_within_2.48_A_per_nm2": {"Si–Si": 6.9, "Si–Co": -18.8, "Co–Co": 0.0}, "shortest_distances_A": {"Si–Si": {"here": 2.32, "in_the_bulk": 2.66}, "Si–Co": {"here": 2.18, "in_the_bulk": 2.3}, "Co–Co": {"here": 2.55, "in_the_bulk": 3.76}}, "roomiest_hole's_distance_to_its_atoms_A": {"here": 2.3, "in_the_bulk": 2.3}}, "clean": {"repeat's_area_A2": 100.9, "excess_volume_A3_per_A2": 0.18, "disturbed_atoms_per_nm2": 66.4, "thickness_of_their_layer_A": 9.1, "change_in_pairs_within_2.48_A_per_nm2": {"Si–Si": 5.9, "Si–Co": -12.9, "Co–Co": 0.0}, "shortest_distances_A": {"Si–Si": {"here": 2.29, "in_the_bulk": 2.66}, "Si–Co": {"here": 2.17, "in_the_bulk": 2.3}, "Co–Co": {"here": 2.54, "in_the_bulk": 3.76}}, "roomiest_hole's_distance_to_its_atoms_A": {"here": 2.3, "in_the_bulk": 2.3}}}, "structure": {"repeat_in_the_plane_A": [[7.5173, 0.0, 0.0], [1.8793, 13.4211, 0.0]], "lower_crystal": {"fills_the_heights_below_A": 0.0, "vectors_A": [[-3.7586, 0.0, 0.0], [-1.8793, -13.4211, 0.0], [0.0, 5.2632, 0.7443]], "atoms_A": [["Co", 3.759, 10.79, -0.372], ["Si", 1.879, 12.105, -0.186], ["Si", -1.879, 14.737, 0.186]]}, "atoms_between_A": [["Si", 7.524, 1.321, 0.22], ["Si", 3.765, 1.326, 0.233], ["Co", 5.654, 2.689, 0.436], ["Co", 1.886, 2.689, 0.437], ["Si", 7.531, 4.02, 0.727], ["Si", 3.777, 4.014, 0.729], ["Si", 3.77, 6.58, 0.981], ["Si", 7.52, 6.574, 0.984], ["Co", 5.65, 7.91, 1.01], ["Co", 1.872, 7.896, 1.015], ["Si", 3.75, 9.2, 1.242], ["Si", 7.518, 9.227, 1.251], ["Si", 3.74, 11.729, 1.644], ["Si", 7.514, 11.768, 1.65], ["Co", 5.604, 13.047, 1.849], ["Co", 1.885, 13.068, 1.888], ["Si", 5.64, 0.997, 1.977], ["Si", 1.855, 1.023, 1.998], ["Si", 1.914, 3.761, 2.473], ["Si", 5.675, 3.713, 2.483], ["Si", 5.675, 6.519, 2.841], ["Si", 1.909, 6.498, 2.843], ["Co", 3.809, 5.164, 2.884], ["Co", 7.538, 5.156, 2.886], ["Si", 5.651, 9.041, 2.9], ["Si", 1.841, 9.03, 2.907], ["Co", 3.727, 10.11, 3.5], ["Co", 7.508, 10.238, 3.502], ["Si", 5.55, 11.518, 3.53], ["Si", 1.936, 11.578, 3.591], ["Si", 3.696, 0.72, 3.757], ["Si", 0.137, 0.693, 3.929], ["Co", 1.952, 2.053, 4.08], ["Co", 5.719, 1.948, 4.093], ["Si", 7.56, 3.285, 4.192], ["Si", 3.826, 3.3, 4.2], ["Si", 3.807, 6.721, 4.576], ["Si", 7.564, 6.719, 4.58], ["Co", 5.684, 8.011, 4.831], ["Co", 1.939, 7.995, 4.836], ["C", 5.017, 0.103, 4.854], ["Si", 7.545, 11.764, 5.192], ["Si", 3.786, 11.311, 5.421], ["Co", 7.552, 4.864, 5.775], ["Co", 3.819, 4.877, 5.787], ["Si", 5.694, 3.572, 5.831], ["Si", 1.933, 3.579, 5.837], ["Si", 1.966, 0.717, 5.872], ["Co", 2.05, 12.662, 5.945], ["Co", 5.512, 12.588, 5.959], ["Si", 7.579, 9.014, 5.966], ["Si", 3.797, 8.957, 6.097], ["Si", 6.032, 0.9, 6.101], ["Si", 5.692, 6.162, 6.224], ["Si", 1.918, 6.139, 6.246], ["Si", 5.829, 10.64, 6.93], ["Si", 1.847, 10.615, 6.935], ["Co", 5.724, 8.461, 7.341], ["Co", 1.904, 8.405, 7.392], ["Si", 3.827, 0.732, 7.698], ["Si", 0.269, 0.711, 7.748], ["Si", 5.685, 2.505, 7.892], ["Si", 1.95, 2.576, 7.944], ["Si", 7.604, 4.559, 8.023], ["Si", 3.795, 4.578, 8.028], ["Co", 5.729, 12.129, 8.539], ["Co", 1.944, 12.109, 8.541], ["Si", 5.698, 6.485, 8.602], ["Si", 1.929, 6.367, 8.643], ["Si", 3.816, 8.207, 8.821], ["Si", 7.573, 8.191, 8.864], ["Co", 7.546, 2.474, 9.144], ["Co", 3.832, 2.497, 9.149], ["Si", 5.705, 9.958, 9.318], ["Si", 1.932, 9.947, 9.326], ["Co", 5.694, 4.256, 9.535], ["Si", 3.833, 11.85, 9.757], ["Si", 7.584, 11.837, 9.782], ["Co", 3.847, 6.06, 9.824], ["Co", 7.54, 6.038, 9.835], ["Si", 3.817, 0.295, 10.189], ["Si", 0.044, 0.276, 10.205], ["Si", 1.935, 2.124, 10.532], ["Si", 5.693, 2.038, 10.542], ["Co", 3.817, 9.681, 10.583], ["Co", 7.58, 9.675, 10.612], ["Si", 7.651, 3.976, 10.903], ["Si", 3.736, 3.991, 10.905], ["Si", 1.936, 5.814, 11.21], ["Si", 5.691, 5.888, 11.276], ["Co", 1.935, 0.029, 11.435], ["Co", 5.69, -0.004, 11.47], ["Si", 3.817, 7.627, 11.582], ["Si", 7.572, 7.617, 11.587], ["Si", 5.69, 9.477, 11.943], ["Si", 1.946, 9.473, 11.946], ["Co", 5.693, 3.726, 12.08], ["Co", 1.936, 3.701, 12.186], ["Si", 3.816, 11.296, 12.293], ["Si", 7.576, 11.277, 12.315], ["Si", 5.683, 13.156, 12.744], ["Si", 1.944, 13.153, 12.747], ["Co", 1.938, 7.37, 12.878], ["Co", 5.692, 7.401, 12.918], ["Si", 5.696, 1.61, 13.103], ["Si", 1.938, 1.594, 13.12], ["Si", 7.554, 3.428, 13.458], ["Si", 3.832, 3.426, 13.459], ["Co", 5.687, 11.045, 13.622], ["Co", 1.946, 11.043, 13.623], ["Si", 5.696, 5.279, 13.82], ["Si", 1.939, 5.278, 13.842], ["Si", 7.579, 7.123, 14.21], ["Si", 3.809, 7.122, 14.213], ["Co", 7.561, 1.331, 14.404], ["Co", 3.831, 1.329, 14.406], ["Si", 1.94, 8.947, 14.576], ["Si", 5.696, 8.963, 14.6]], "upper_crystal": {"fills_the_heights_above_A": 14.766, "vectors_A": [[-3.7586, 0.0, 0.0], [1.8794, -13.4211, 0.0], [0.0, 3.6842, 0.7443]], "atoms_A": [["Co", 5.696, 10.004, 18.86], ["Si", 3.817, 10.267, 17.557], ["Si", 0.058, 10.793, 14.952]]}}, "notes_on_the_results": {"doubts": ["Atoms in the middle between the two boundaries lie up to 0.2 Å from the crystal's sites, so the junction is strained where it meets the perfect crystals, and a longer cell may give other values.", "In r²SCAN, PBEsol and LAK: a crystal's potential in the slab strays from its bulk's by over 0.15 eV somewhere, so the slab may be too short."]}, "run_times": ["relaxations of the guest in the boundary's holes, on the learned potential PET-MAD (236 atoms): 1,039 s on 32 vCPUs (AMD EPYC).", "r²SCAN relaxation of the boundary with its guest, in our DFT code (236 atoms): 364 s on 16 vCPUs (Intel Xeon 6975P-C).", "r²SCAN single points of the grains' perfect crystals, in our DFT code (3 atoms): 8 s on one H200.", "r²SCAN relaxation of the clean boundary, in our DFT code (234 atoms): 9 s on one H200.", "relaxations of the guest in the perfect crystal's holes, on the learned potential PET-MAD (145 atoms): 310 s on 32 vCPUs (AMD EPYC).", "r²SCAN relaxation of the guest in the perfect crystal, in our DFT code, 8 runs (145 atoms): 11 to 16 s each on one H100.", "r²SCAN single point of the perfect supercell, in our DFT code, 2 runs (144 atoms): 8 to 59 s each on one H200.", "r²SCAN single point of the guest in the perfect crystal, in our DFT code, 4 runs (145 atoms): 69 to 75 s each on one H100.", "PBEsol relaxation of the bulk, in our DFT code (3 atoms): 7 s on 16 vCPUs (AMD EPYC).", "PBEsol single point of the guest in the perfect crystal, in our DFT code (145 atoms): 41 s on one H100.", "PBEsol single point of the perfect supercell, in our DFT code (144 atoms): 26 s on one H200.", "RPBE relaxation of the bulk, in our DFT code (3 atoms): 10 s on 16 vCPUs (AMD EPYC).", "RPBE single point of the guest in the perfect crystal, in our DFT code (145 atoms): 44 s on one H100.", "RPBE single point of the perfect supercell, in our DFT code (144 atoms): 36 s on one H200.", "r²SCAN single point of the bicrystal with its guests, in our DFT code (236 atoms): 776 s on 32 vCPUs (AMD EPYC).", "r²SCAN single points of the grains' perfect crystals, in our DFT code (3 atoms): 17 s on one H100.", "PBEsol single point of the bicrystal with its guests, in our DFT code (236 atoms): 353 s on 32 vCPUs (Intel Xeon).", "PBEsol single points of the grains' perfect crystals, in our DFT code (3 atoms): 12 s on one H100.", "RPBE single point of the bicrystal with its guests, in our DFT code (236 atoms): 2,227 s on 32 vCPUs (Intel Xeon).", "RPBE single points of the grains' perfect crystals, in our DFT code (3 atoms): 12 s on one H100.", "r²SCAN single point of the bicrystal, in our DFT code (234 atoms): 55 s on one H100.", "PBEsol single point of the bicrystal, in our DFT code (234 atoms): 28 s on one H100.", "RPBE single point of the bicrystal, in our DFT code (234 atoms): 45 s on one H100.", "r²SCAN transmission in our DFT code, 2 runs (357 to 358 atoms): 184 to 209 s each on one H100.", "PBEsol transmission in our DFT code, 2 runs (357 to 358 atoms): 174 to 180 s each on one H100.", "LAK transmission in our DFT code, 2 runs (357 to 358 atoms): 188 to 200 s each on one H100.", "r²SCAN relaxation of the boundary with its guests taken out again, in our DFT code (234 atoms): 268 s on 16 vCPUs (Intel Xeon 6975P-C)."]}